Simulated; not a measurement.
{"formula": "Cs2PbI4", "space_group": "C2/m", "property": "orbital make-up of the electronic states", "method": {"name": "r²SCAN+rVV10, with Löwdin's projections of the states", "program": "our DFT code", "known_error": "In our tests on 61 crystals, our DFT code and VASP agreed within 0.05 eV on a centre and 1 point on a share nine times in ten, but another choice of orbitals often changes a share by 10 to 60% of itself, and typically moves a centre by 0.1 eV, or by 0.3 for an early metal's d and 0.7 for a metal's p."}, "notes": ["Our DFT code projects the states on free atoms' orbitals, made orthogonal by Löwdin's method, and our own script averages over energy, so counts and shares are approximate.", "A shell's centre is the mean energy of the middle 80% of its filled states, over all its element's atoms, and its marks are the means around their 10% and 90% points. Its count includes its share of the bonds, so a formally empty shell has one too.", "Energies are from the valence-band top, and states are counted down to −17 eV. A shell may have gaps between its marks, so its centre is a mean and needn't be a level. Weight in a distant band can pull a mark far out, and the centre too.", "The shares of the highest filled and the lowest empty state are means over any states that are degenerate with them. Those within 0.3 eV can differ, since a flatter band nearby can outweigh that state.", "The rest of the states lies in shells that aren't named, such as most elements' outer s, or in no orbital, as between the atoms. Most metals' empty p shells aren't projected on, so their neighbours' counts and shares take in part of that weight.", "The empty d shell of Cs isn't projected on, so the other atoms' shares take in part of that weight.", "These states are calculated without spin–orbit coupling, which would split Cs 5p, I 5p and Pb 6p.", "The remaining notes are on the crystal's structure and ground state.", "Without spin–orbit coupling, the gap in r²SCAN+rVV10 of a halide of Tl or Pb is typically about 10% too narrow.", "With spin–orbit coupling a gap in r²SCAN+rVV10 is usually too narrow, so it needn't be nearer the real one than the gap without."], "values": {"filled_shells": {"Cs 5p": {"electrons_per_atom": 6.0, "centre_eV": -7.55, "lower_mark_eV": -7.7, "upper_mark_eV": -7.4}, "Pb 6s": {"electrons_per_atom": 2.0, "centre_eV": -6.72, "lower_mark_eV": -8.5, "upper_mark_eV": -1.4}, "Pb 6p": {"electrons_per_atom": 1.6, "centre_eV": null, "lower_mark_eV": null, "upper_mark_eV": -1.5}, "I 5p": {"electrons_per_atom": 5.5, "centre_eV": -1.15, "lower_mark_eV": -2.3, "upper_mark_eV": -0.4}}, "shares_within_0.3_eV_of_the_valence_band_top_percent": {"I 5p": 87, "Pb 6s": 11, "Pb 6p": 1, "the rest": 2}, "shares_within_0.3_eV_of_the_conduction_band_bottom_percent": {"Pb 6p": 74, "I 5p": 13, "the rest": 14}, "shares_of_the_highest_filled_state_percent": {"I 5p": 84, "Pb 6s": 14, "the rest": 2}, "shares_of_the_lowest_empty_state_percent": {"Pb 6p": 79, "I 5p": 8, "the rest": 13}}, "structure": {"cell": {"a": 14.594, "b": 4.865, "c": 10.219, "beta": 115.31}, "sites": [["Cs", "4i", 0.3429, 0, 0.3313], ["Pb", "2a", 0, 0, 0], ["I", "4i", 0.0642, 0, 0.3434], ["I", "4i", 0.3416, 0, 0.9491]], "relaxed_in": "r²SCAN+rVV10", "starting_structure": "a calculated one from the Alexandria database"}, "ground_state": {"method": "r²SCAN+rVV10", "program": "our DFT code", "energy_above_hull_meV_per_atom": 20, "magnetic_order": "none"}, "notes_on_the_results": {"notes": ["Part of Pb 6p lies far down, among the s bands, which pull its lower mark down to −11.0 eV, and can pull its centre too, which comes out at −3.02 eV, so neither is given as a value.", "The highest energy at which Cs 5p holds most of the states is −7.39 eV, with no empty range between that and the next filled states."]}, "run_times": {"this_property": ["Our DFT code, r²SCAN+rVV10 single point with density of states (7 atoms, 6×6×6 k-mesh, 13×13×13 k-mesh for the density of states): 2.1 min on 16 vCPUs (Intel Xeon)."]}}